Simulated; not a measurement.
{"formula": "MoNiIr2", "space_group": "I4/mmm", "property": "optical response and colour of a metal", "method": {"name": "r²SCAN", "program": "dft", "known_error": "In our tests on 21 metals, its reflectance near 633 nm missed the measured one by 4 percentage points in the median, but by 19 to 28 in copper, TiN and AuAl₂, and in an earlier test by 38 in VN."}, "notes": ["The spectrum is that of independent particles, without local fields or spin–orbit coupling. The free electrons' damping isn't calculated, but taken as 0.1 eV. The transitions between bands are smeared by 0.1 eV, and their lifetimes, which would smooth peaks and dips, are left out.", "A reflectance is a flat surface's at normal incidence, and the colour is that of its mirror reflection in daylight. They and ε are means over polarisations. The film is free-standing and has that mean ε, and the sunlight is AM1.5G. The sphere is far smaller than the wavelength, and a value for a range is a mean over photon energy. The dip is the lowest clear local minimum from 390 to 750 nm, and its place is only rough.", "These are the figures of the magnetic order that is given, and can change much with that order. The plasma energy and colour can be far off if the moments are false.", "The lowest plasmon is taken as the first energy at which ε₁ rises through zero with an ε₂ under 2, or under 5 if that zero is sharp."], "caution": "The crystal's structure or ground state is in some doubt; see the notes after the results.", "values": {"unscreened_plasma_energy_of_free_electrons_eV": 5.49, "polarisation_of_plasmon_and_onset": "none, as they are those of the mean ε", "lowest_plasmon_eV": null, "interband_onset_eV": null, "reflectance_percent": {"450 nm": 67, "550 nm": 62, "633 nm": 60, "650 nm": 60}, "permittivity_at_633_nm": {"ε1": 7.9, "ε2": 37}, "dip_in_reflectance": {"wavelength_nm": 630, "reflectance_percent": 60}, "interband_ε2": {"0.5 eV": 102, "0.75 eV": 69, "1 eV": 47, "1.25 eV": 35, "1.5 eV": 35, "2 eV": 36, "3 eV": 40, "5 eV": 8.1}, "colour_CIELAB": {"L*": 83, "a*": 0, "b*": -5, "C*": 5}, "sunlight_absorbed_by_an_opaque_piece_percent": 33, "daylight_through_a_10_nm_film_percent": 9, "width_of_hyperbolic_range_eV": 0.0, "absorption_of_a_small_sphere_in_water_um2_per_um3": {"400 to 700 nm": 6.1, "700 to 1350 nm": 3.5}, "mean_interband_ε2_from_800_to_2500_nm": 53}, "structure": {"cell": {"a": 3.839, "c": 7.406}, "sites": [["Mo", "2a", 0, 0, 0], ["Ni", "2b", 0, 0, 0.5], ["Ir", "4d", 0, 0.5, 0.25]], "relaxed_in": "r²SCAN", "starting_structure": "a calculated one from the Alexandria database"}, "ground_state": {"method": "r²SCAN", "program": "dft", "energy_above_hull_meV_per_atom": 50, "magnetic_order": "ferromagnetic", "kind_of_order_is_decided_in_this_method": false}, "notes_on_the_results": {"notes": ["The mean ε₁ first rises through zero at 1.33 eV, but with an ε₂ of 35 that is too damped to count as a plasmon. The mean ε has no plasmon up to 24 eV.", "Up to 8 eV, the mean ε₂ of the transitions between bands has a local peak of 44 at 2.5 eV. It is already over 1 at 0.3 eV, the lowest energy that is looked at, so no onset is given.", "At 633 nm, depending on the polarisation, it reflects 63% across c and 53% along c, a contrast of 10 points.", "The absorption of a small sphere of it in water has no strong, clear peak between 0.5 and 5 eV, but rises to 52 μm² per μm³ by 5 eV. The sphere's plasmon needs ε₁ near −3.5 and a small ε₂.", "From 1.25 eV to 1.72 eV, ε₁ is negative for one polarisation and positive for another, and that is the widest of several such stretches. But to count as hyperbolic it has to be larger in size than ε₂ in both, and no such range is 0.05 eV wide. Within that stretch it comes nearest at 1.41 eV, where ε is 11 + 35i across c and −10 + 34i along c.", "The remaining notes are on the crystal's structure and ground state.", "The magnetic order is undecided, since the lowest states are too close to rank with confidence. DFT often gives a metal weak moments that the real one lacks, so this one's may not be real.", "The moments vanish in a run with spin–orbit coupling, so the magnetic order that is given may exist only without it."]}, "run_times": {"this_property": ["r²SCAN single point with independent-particle optics (4 atoms, 3,888 k-points, 972-point k-mesh for the optics, 72 bands, k·p interpolation between the k-points, spin-polarised): 2.0 min on 4 vCPUs (Intel Xeon)."]}}